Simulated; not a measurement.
{"formula": "W2RhIr5", "space_group": "Amm2", "property": "orbital make-up of the electronic states", "method": {"name": "r²SCAN, with Löwdin's projections of the states", "program": "our DFT code", "known_error": "In our tests on 61 crystals, our DFT code and VASP agreed within 0.05 eV on a centre and 1 point on a share nine times in ten, but another choice of orbitals often changes a share by 10 to 60% of itself, and typically moves a centre by 0.1 eV, or by 0.3 for an early metal's d and 0.7 for a metal's p."}, "notes": ["Our DFT code projects the states on free atoms' orbitals, made orthogonal by Löwdin's method, and our own script averages over energy, so counts and shares are approximate.", "A shell's centre is the mean energy of the middle 80% of its filled states, over all its element's atoms, and its marks are the means around their 10% and 90% points. Its count includes its share of the bonds, so a formally empty shell has one too.", "Energies are from the Fermi level, and states are counted down to −12 eV, or −17 for W 5d. A shell may have gaps between its marks, so its centre is a mean and needn't be a level. Weight in a distant band can pull a mark far out, and the centre too.", "Densities of states are of both spins, and are converged to about 5%, except beside narrow peaks and in dips. Those at the Fermi level are averaged over about 0.1 eV, so beside a steep edge they take in its tail.", "The rest of the states lies in shells that aren't named, such as most elements' outer s, or in no orbital, as between the atoms. Most metals' empty p shells aren't projected on, so their neighbours' counts and shares take in part of that weight.", "These states are calculated without spin–orbit coupling, which would split Ir 5d and W 5d."], "structure": {"cell": {"a": 4.389, "b": 5.504, "c": 9.52}, "sites": [["W", "2a", 0, 0, 0], ["W", "2b", 0.5, 0, 0.3325], ["Rh", "2a", 0, 0, 0.4986], ["Ir", "2b", 0.5, 0, 0.8312], ["Ir", "4d", 0, 0.2489, 0.7493], ["Ir", "4e", 0.5, 0.249, 0.5818]], "relaxed_in": "r²SCAN", "starting_structure": "a calculated one from the Open Quantum Materials Database"}, "values": {"filled_shells": {"W 5d": {"electrons_per_atom": 4.8, "centre_eV": -4.01, "lower_mark_eV": -7.1, "upper_mark_eV": -1.3}, "Rh 4d": {"electrons_per_atom": 8.2, "centre_eV": -3.73, "lower_mark_eV": -6.5, "upper_mark_eV": -1.3}, "Ir 5d": {"electrons_per_atom": 7.8, "centre_eV": -4.17, "lower_mark_eV": -6.9, "upper_mark_eV": -1.4}}, "states_at_the_fermi_level_per_eV_per_atom": 0.54, "mean_states_per_eV_per_atom_in_ranges_from_the_fermi_level": {"−1.5 to 0 eV": 0.52, "−0.3 to 0 eV": 0.49, "0 to 0.3 eV": 0.63, "0 to 1.5 eV": 0.88}, "shares_at_the_fermi_level_percent": {"Ir 5d": 56, "W 5d": 23, "Rh 4d": 14, "the rest": 6}, "states_at_the_fermi_level_per_eV_per_atom_of_its_element": {"W 5d": 0.5, "Rh 4d": 0.62, "Ir 5d": 0.49}}, "ground_state": {"method": "r²SCAN", "program": "our DFT code", "energy_above_hull_meV_per_atom": 0, "magnetic_order": "none"}, "notes_on_the_results": {"notes": ["Within 1.5 eV of the Fermi level the density of states, per eV and atom and averaged over about 0.1 eV, is highest (1.25) at +0.65 eV. Within 1.5 eV of the Fermi level it is lowest (0.37) at −0.80 eV."]}, "run_times": {"this_property": ["Our DFT code, r²SCAN single point with density of states (8 atoms, 8×8×8 k-mesh, 2,940-point k-mesh for the density of states): 43 s on 16 vCPUs (AMD EPYC)."]}}